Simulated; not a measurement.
{"formula": "CuNbF6", "space_group": "P-31c", "property": "refractive index and optical absorption", "method": {"name": "r²SCAN by independent particles, moved to HSE06's gap, without excitons, local fields, phonons or spin–orbit coupling", "program": "dft", "known_error": "In our tests on 54 crystals with direct gaps over 1.2 eV, it missed the refractive index measured below the gap by 3% on average, while Abbe numbers were about a quarter too high, and absorption near the edge was often only half the measured."}, "notes": ["The onsets share the error of HSE06's gap. In our tests on nine compounds of Cu with an early transition metal, HSE06 was usually too wide, by 0.3 eV on average, and in two such oxides of Ag it was within 0.25.", "The remaining notes are on the crystal's structure and ground state.", "r²SCAN puts Cu's and Ag's filled d levels too high, so such a compound's gap is typically 1 to 2 eV too narrow, and can close."], "caution": "Some of these results are doubtful; see the notes after them.", "structure": {"cell": {"a": 5.087, "c": 9.7}, "sites": [["Cu", "2c", "1/3", "2/3", 0.25], ["Nb", "2b", 0, 0, 0], ["F", "12i", 0.0195, 0.3159, 0.1159]], "relaxed_in": "r²SCAN", "starting_structure": "a calculated one from the Alexandria database"}, "values": {"refractive_index_at_long_wavelengths": 2.11, "electronic_permittivity": 4.46, "refractive_index_at_589_nm": 4.28, "refractive_index_at_589_nm_by_polarisation": {"across c": 3.82, "along c": 5.15}, "birefringence_at_long_wavelengths": 0.148, "birefringence_at_589_nm": 1.334, "abbe_number": null, "onset_of_direct_absorption_at_1_per_μm_eV": 1.96, "onset_above_band_gap_eV": 0.01, "onset_of_direct_absorption_at_10_per_μm_eV": 2.03, "direct_absorption_at_589_nm_per_μm": 36, "efficiency_of_an_ideal_solar_cell_0.5_μm_thick_by_direct_absorption_percent": 21.9}, "ground_state": {"method": "r²SCAN", "program": "dft", "energy_above_hull_meV_per_atom": 28, "magnetic_order": "none"}, "notes_on_the_results": {"notes": ["Every transition is moved up by 1.06 eV, which makes the least direct gap 1.96 eV, as in HSE06. That is also its band gap, to within 0.02 eV.", "The transition across r²SCAN's least direct gap, at M, is weak: its Kane energy 2|p|²/m is 0.05 eV, as a mean over polarisations (0.06 across c and 0.01 along c). That is summed over the 2 transitions within about 0.03 eV of the lowest. No transition at that point up to 3.0 eV higher has a mean Kane energy of 1 eV. But absorption is strong just above that gap, so the transition across the least direct gap doesn't describe the edge.", "The polarisations' onsets lie close together: their spread, from where one reaches 1 per μm to where all do, is 0.02 eV.", "Up to 9 eV, the mean ε₂, smoothed by 0.1 eV, has 5 peaks, of which the lowest in energy and the most prominent are 14 at 2.2 eV, 6.6 at 2.8 eV, 1.5 at 6.3 eV and 6.0 at 8.0 eV.", "Light of 589 nm lies above the direct gap, so the index there is the real part of a complex one, which we haven't tested and which can change fast with the wavelength. The mean index doesn't rise from 656 nm to 486, where it is 3.09 and 1.08, so it has no Abbe number.", "Sunlight (AM1.5G) offers 15.8 mA/cm² above the band gap of 1.95 eV, of which a film 500 nm thick on a mirror, with no reflection at its front, absorbs 14.4. With only the radiative loss of a perfect absorber with that gap, a film's efficiency would be 21.9%. That is as uncertain as the absorption near the edge.", "The shift exceeds the gap that it corrects, so the strength of the absorption near the edge is uncertain."]}, "run_times": {"this_property": ["HSE06 single point with band energies (16 atoms, 75 k-points, bands at 4 k-points): 34 s on 16 vCPUs (AMD EPYC).", "r²SCAN single point with independent-particle optics (16 atoms, 196 k-points, 132 bands, k·p interpolation between the k-points): 43 s on 4 vCPUs (AMD EPYC).", "r²SCAN single point with independent-particle optics (16 atoms, 196 k-points, 1 k-point for the optics, 31 empty bands): 22 s on 4 vCPUs (AMD EPYC).", "Together these used 13 vCPU-minutes."]}}